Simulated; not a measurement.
{"property": "how strain changes a hop's barrier", "host": "α-Al2O3", "formula": "Al2O3", "defect": "C on a site of O paired with a vacancy of O", "symbol": "C_O–v_O", "method": "Plane-wave PAW DFT, in a supercell of 190 sites with one k-point away from Γ, Gaussian smearing of 0.01 eV and no symmetry, at 0 K and without vibrations, dispersion or spin–orbit coupling. The starts are the lowest form and the highest saddle of the lowest path for long-range travel that a search with elastic bands had found in r²SCAN, without strain and with an older build. That path keeps the vacancy within 4.0 Å of the guest. r²SCAN relaxed the atoms to 0.005 eV/Å without strain, and to 0.01 at each strain of the series. The saddle, to twice those forces, came from a minimum-mode search that tested its curvature and order once but not its ends, and was mostly followed by relaxations across that mode and our own Newton steps along it. HSE06 and PBEsol each moved the atoms again, without strain. Each method has its own lattice and elastic constants, and its cutoff's middle is 570 eV in r²SCAN, 510 eV in HSE06 and 510 eV in PBEsol. Each relaxed cell was searched for lower electronic states. A strained one starts from the unstrained structure and magnetic order, so another form may come lower under strain. Dipoles come from the stress less the perfect supercell's, averaged over the defect's own symmetry. Charged formation energies have Kumagai and Oba's correction, with r²SCAN's static permittivity and its slope in the strain. Their dipoles take the band edge's own slope, in place of the program's estimated offset. A barrier is a plain difference of energies.", "known_error": "This kind missed its check against measurements. The main methods missed five measured migration volumes, all small, by 93% of their mean size on average. Only one was in a host with a gap, germanium, where r²SCAN has the right sign but over twice the size. No saddle's anisotropy was checked. A migration volume can depend on the supercell's size, mostly in oxides and Ge. In r²SCAN a larger supercell changed 13 of 77 migration volumes by over 10% and 0.5 Å³, with a median of 19% among those. Ten of them were among the 32 in oxides, and two among the five in Ge.", "definitions": "Strain and stress are positive in tension. The conventional cell's a lies along x and its b in the plane of x and y, and tensors are listed as xx, yy, zz, yz, xz and xy. The elastic dipole is minus the formation energy's slope in the strain, with the atoms' chemical potentials fixed. The relaxation volume is that energy's slope in the pressure, where 1 Å³ is 6.24 meV/GPa. It's the crystal's change of volume at a fixed number of sites. An atom's listed neighbours are only its nearest, and may leave out bonds that are over about a tenth longer. So these volumes and the series leave out the new site that a vacancy's atom may take elsewhere, which its formation volume and enthalpy would include. A charged defect's values depend on where its electrons go, and have the Fermi level tied to the valence band's top unless they name the conduction band. Where a strain splits either edge, dipoles and slopes take its mean. The barrier is the saddle's energy over the lowest form's, which needn't lie beside it, and leaves out the defect's formation. The migration dipole is the saddle's less the mean over the lowest form's orientations, and a positive migration volume means that pressure raises the barrier. Under biaxial strain the crystal is a film on the named plane with a free face, and under uniaxial stress a bar along the named direction with free sides, both by linear elasticity. Slopes are for the printed orientation under each equivalent plane or direction. The series takes at each sign the one that lowers the energy most, as if the defect could turn, and does so for the form and the saddle separately, so it gives the easiest copy of this hop, which needn't be enough for long-range travel. The barrier's slopes hold only while a strain splits the lowest form's orientations by less than kT.", "notes": ["Another form lay within 0.15 eV of the lowest, and could fall below it under strain.", "This charge needn't be the stable one at a given Fermi level.", "In r²SCAN the search for lower electronic states lowered the saddle by 0.24 eV, and the values are for that lower state.", "At a biaxial strain of +2% in r²SCAN, the saddle may have changed its form, as an atom moved 0.54 Å and its energy is 66 meV lower than the stresses account for."], "host_crystal": {"space_group": "R-3c", "a_b_c_Å": {"r²SCAN": [4.759, 4.759, 12.996], "HSE06": [4.753, 4.753, 12.98], "PBEsol": [4.774, 4.774, 13.014]}, "volume_per_atom_Å3": {"r²SCAN": 8.5, "HSE06": 8.46, "PBEsol": 8.56}, "bulk_modulus_GPa": {"r²SCAN": 255, "HSE06": 258, "PBEsol": 242}, "elastic_constants_in_r²SCAN_GPa": {"C11": 499, "C12": 162, "C13": 119, "C14": 22, "C24": -22, "C33": 503, "C44": 150, "C56": 22, "C66": 168}, "band_gap_eV": {"r²SCAN": 7.15, "HSE06": 8.17, "PBEsol": 6.04}, "gap_under_pressure_meV_per_GPa": {"r²SCAN": 49.6, "HSE06": 51.3, "PBEsol": 49.4}}, "lowest_form": {"charge": -2, "net_spin_μB": 0, "structure_in_r²SCAN": {"point_group_within_0.1_Å": "1", "in_words": "One C has 5 Al at 1.88 to 2.03 Å, and lies 0.23 Å from a site of O, which in the perfect crystal has 4 neighbours at a mean 1.91 Å. One Al lies between the sites, with 2 O at 1.83 to 1.90 Å, 1 C at 2.02 Å and 1 Al at 2.65 Å. A site of Al, which in the perfect crystal has 6 neighbours at a mean 1.91 Å, is empty, with 2 O at 1.85 to 1.91 Å and 3 O at 2.09 to 2.11 Å from its middle. A site of O, which in the perfect crystal has 4 neighbours at a mean 1.91 Å, is empty, with 3 Al at 1.86 to 2.05 Å from its middle.", "nearest_atoms_Å": ["Al 0.01 0.43 0.00", "C -0.80 -0.49 -1.61", "O -1.70 0.92 0.42", "O 0.93 2.08 0.27", "Al 2.42 -0.63 -0.44", "Al 0.07 -2.04 -1.02", "Al 0.04 0.79 -2.70", "Al -2.35 -0.66 -0.44", "Al -0.03 -1.94 1.75", "Al -2.27 -0.55 -3.01", "O 1.56 0.76 2.65", "O -0.74 -0.57 2.64", "O -0.74 2.11 2.67"]}, "Bader_charges_and_volumes_in_r²SCAN": "C -3.13 e and 16.2 Å³; Al +1.21 e and 11.2 Å³; the perfect host's Al +2.60 e and 3.1 Å³; the perfect host's O -1.73 e and 12.1 Å³", "elastic_dipole_eV": {"r²SCAN": [20.6, 22.5, 6.0, -4.2, -3.1, -1.1], "HSE06": [20.9, 22.9, 6.6, -4.2, -3.1, -1.1], "PBEsol": [19.2, 21.4, 4.2, -3.9, -2.9, -1.0]}, "relaxation_volume_Å3": {"r²SCAN": 10.1, "HSE06": 10.2, "PBEsol": 9.6}, "relaxation_volume_with_the_Fermi_level_at_the_conduction_band_Å3": {"r²SCAN": -5.8, "HSE06": -6.2, "PBEsol": -6.2}}, "saddle": {"charge": -2, "net_spin_μB": 0, "structure_in_r²SCAN": {"point_group_within_0.1_Å": "1", "in_words": "One C has 5 Al at 1.90 to 2.05 Å, and lies 0.23 Å from a site of O, which in the perfect crystal has 4 neighbours at a mean 1.91 Å. One Al lies between the sites, with 2 O at 1.81 Å, 1 O at 1.97 Å, 1 C at 2.05 Å and 1 Al at 2.55 Å. One O lies between the sites, with 2 Al at 1.75 to 1.81 Å. A site of Al, which in the perfect crystal has 6 neighbours at a mean 1.91 Å, is empty, with 4 O at 1.81 to 2.13 Å and 1 O at 2.37 Å from its middle. A site of O, which in the perfect crystal has 4 neighbours at a mean 1.91 Å, is empty, with 3 Al at 1.97 to 2.02 Å from its middle. A site of O, which in the perfect crystal has 4 neighbours at a mean 1.91 Å, is empty, with 4 Al at 1.87 to 2.11 Å from its middle. The host's other largest moves are O by 0.51 Å. The largest moments, in μB, are 0.27 on Al, -0.16 on Al, -0.14 on Al and -0.10 on Al.", "nearest_atoms_Å": ["Al 0.64 0.64 -0.13", "C 0.09 -0.35 -1.83", "O -0.61 -0.36 0.72", "Al -1.50 -0.58 -0.77", "O 1.85 2.19 0.03", "O 1.87 -0.65 0.19", "Al -1.38 -3.24 1.00", "Al 1.02 0.90 -2.91", "Al 1.10 -1.88 -1.28", "Al -1.32 2.29 1.49", "Al -1.42 2.29 -1.24", "Al 0.99 -1.68 1.54", "Al -1.31 -0.40 -3.30", "O 0.21 2.20 2.39", "O 2.54 0.91 2.44", "O 0.41 -0.56 2.75"]}, "Bader_charges_and_volumes_in_r²SCAN": "C -3.09 e and 16.8 Å³; Al +2.21 e and 5.4 Å³; O -1.76 e and 12.9 Å³", "elastic_dipole_eV": {"r²SCAN": [29.4, 24.3, 12.2, -2.7, -0.3, -1.7], "HSE06": [29.8, 24.6, 12.6, -2.6, -0.4, -1.6], "PBEsol": [28.4, 22.2, 9.9, -3.5, 0.2, -1.6]}, "relaxation_volume_Å3": {"r²SCAN": 13.6, "HSE06": 13.7, "PBEsol": 13.1}, "relaxation_volume_with_the_Fermi_level_at_the_conduction_band_Å3": {"r²SCAN": -2.3, "HSE06": -2.7, "PBEsol": -2.7}}, "hop": {"largest_moves_between_its_ends": "O by (0.3, -3.0, 0.1) Å", "barrier_eV": {"r²SCAN": 4.81, "HSE06": 4.93, "PBEsol": 4.49}, "migration_dipole_eV": {"r²SCAN": [7.9, 2.8, 6.2, -2.7, -0.3, -1.7], "HSE06": [8.0, 2.8, 6.0, -2.6, -0.4, -1.6], "PBEsol": [8.2, 1.9, 5.7, -3.5, 0.2, -1.6]}, "migration_volume_Å3": {"r²SCAN": 3.6, "HSE06": 3.5, "PBEsol": 3.5}, "slopes_of_the_barrier": {"meV_per_%_of_biaxial_strain": {"(0 0 1)": {"r²SCAN": -78, "HSE06": -78, "PBEsol": -72}}, "meV_per_%_of_strain_under_uniaxial_stress": {"[1 0 0]": {"r²SCAN": -66, "HSE06": -66, "PBEsol": -72}, "[0 1 0]": {"r²SCAN": -26, "HSE06": -26, "PBEsol": -20}, "[1 1 0]": {"r²SCAN": 10, "HSE06": 10, "PBEsol": 16}}}, "classical_rates_with_an_assumed_prefactor_of_1e13_per_s": {"at_400_°C": {"log10_of_hops_per_s": {"r²SCAN": -23.0, "HSE06": -23.9, "PBEsol": -20.7}, "factor_at_1_GPa_of_pressure": {"r²SCAN": 0.68, "HSE06": 0.69, "PBEsol": 0.69}, "range_of_the_methods_in_decades": 3.3}, "at_1000_°C": {"log10_of_hops_per_s": {"r²SCAN": -6.0, "HSE06": -6.5, "PBEsol": -4.8}, "factor_at_1_GPa_of_pressure": {"r²SCAN": 0.82, "HSE06": 0.82, "PBEsol": 0.82}, "range_of_the_methods_in_decades": 1.7}}}, "agreement_of_the_methods": "Each of the defect's volumes and slopes has 3 methods. Of the 9 that aren't close to zero, they agree on every sign, and their range is a median 8% of the largest size.", "series_in_r²SCAN": {"hydrostatic_pressure": {"volume_change_%": [-1.5, 0.0, 1.5], "pressure_GPa": [3.96, 0.0, -3.71], "lowest_form": {"mean_distance_from_C_to_its_5_nearest_Al_Å": [1.942, 1.951, 1.959], "mean_distance_from_an_empty_site_of_O_to_its_neighbours_less_any_that_has_left_its_site_Å": [1.951, 1.967, 1.984]}, "saddle": {"mean_distance_from_C_to_its_5_nearest_Al_Å": [1.956, 1.964, 1.972], "mean_distance_from_an_empty_site_of_O_to_its_neighbours_less_any_that_has_left_its_site_Å": [1.974, 1.988, 2.003]}, "barrier_eV": [4.891, 4.807, 4.721]}, "biaxial_strain_on_(0 0 1)": {"strain_%": [-2.0, -1.0, 0.0, 1.0, 2.0], "stress_GPa": [-12.97, -6.27, 0.0, 5.85, 11.31], "volume_change_per_unit_strain": 1.53, "lowest_form": {"mean_distance_from_C_to_its_5_nearest_Al_Å": [1.929, 1.94, 1.951, 1.962, 1.973], "mean_distance_from_an_empty_site_of_O_to_its_neighbours_less_any_that_has_left_its_site_Å": [1.938, 1.953, 1.967, 1.983, 1.998]}, "saddle": {"mean_distance_from_C_to_its_5_nearest_Al_Å": [1.942, 1.953, 1.964, 1.977, 1.989], "mean_distance_from_an_empty_site_of_O_to_its_neighbours_less_any_that_has_left_its_site_Å": [1.95, 1.969, 1.988, 2.013, 2.055]}, "barrier_eV": [4.909, 4.871, 4.807, 4.711, 4.479]}, "uniaxial_stress_along_[1 0 0]_unless_another_is_named": {"strain_%": [-1.0, 0.0, 1.0], "stress_GPa": [-4.31, 0.0, 4.23], "volume_change_per_unit_strain": 0.54, "lowest_form": {"direction": ["[1 1 0]", null, "[0 1 0]"], "mean_distance_from_C_to_its_5_nearest_Al_Å": [1.946, 1.951, 1.954], "mean_distance_from_an_empty_site_of_O_to_its_neighbours_less_any_that_has_left_its_site_Å": [1.956, 1.967, 1.964]}, "saddle": {"direction": ["[1 1 0]", null, "[1 0 0]"], "mean_distance_from_C_to_its_5_nearest_Al_Å": [1.96, 1.964, 1.969], "mean_distance_from_an_empty_site_of_O_to_its_neighbours_less_any_that_has_left_its_site_Å": [1.982, 1.988, 1.994]}, "barrier_eV": [4.799, 4.807, 4.747]}}, "run_times": ["r²SCAN relaxation and search for lower states of the perfect supercell, in the DFT code (190 atoms): 118 s on 8 vCPUs (AMD EPYC).", "r²SCAN relaxation and search for lower states, in the DFT code (189 atoms): 607 s on 8 vCPUs (Intel Xeon).", "r²SCAN relaxations and searches for lower states under strain of the perfect supercell, in the DFT code, 5 runs (190 atoms): 191 to 291 s each on 8 vCPUs (AMD EPYC).", "r²SCAN relaxations and searches for lower states under strain, in the DFT code (189 atoms): 3,936 s on 8 vCPUs (Intel Xeon).", "r²SCAN saddle search and search for lower states, in the DFT code (189 atoms): 5,524 s on 8 vCPUs (Intel Xeon).", "r²SCAN saddle searches and searches for lower states under strain, in the DFT code (189 atoms): 4,351 s on 8 vCPUs (AMD EPYC).", "HSE06 relaxation and search for lower states of the perfect supercell, in the DFT code (190 atoms): 35 s on one H200.", "HSE06 relaxation and search for lower states, in the DFT code (189 atoms): 5,033 s on 8 vCPUs (Intel Xeon).", "HSE06 saddle search and search for lower states, in the DFT code (189 atoms): 8,764 s on 8 vCPUs (Intel Xeon).", "PBEsol relaxation and search for lower states of the perfect supercell, in the DFT code (190 atoms): 55 s on 8 vCPUs (AMD EPYC).", "PBEsol relaxation and search for lower states, in the DFT code (189 atoms): 193 s on 8 vCPUs (Intel Xeon).", "PBEsol saddle search and search for lower states, in the DFT code (189 atoms): 1,210 s on 8 vCPUs (Intel Xeon)."]}